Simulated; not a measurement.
{"formula": "CrV2Te6", "space_group": "C2/m", "property": "Bader charges", "method": {"name": "r²SCAN+rVV10, with Bader's analysis of the density", "program": "our DFT code", "known_error": "In our tests on over 100 crystals, our DFT code's and VASP's mean charges of an element differed by 0.01 e in the median, and by about 0.3 e at most, in perchlorates, where our DFT code's match a calculation with all the electrons."}, "notes": ["Sites are numbered by element in the order of the structure's list, and are given only where an element's atoms differ by 0.05 e or more.", "A Bader charge is not an oxidation state: in a salt it's usually smaller, and in an alloy it also counts how the atoms share the space.", "Our own script averages the atoms' charges, and gives any maximum of the density on a bond between two like atoms of a non-metal or metalloid to those atoms.", "Electrons between the atoms, as in an electride, count as an atom's unless the density has a maximum there.", "The values leave out spin–orbit coupling.", "The remaining notes are on the crystal's structure and ground state.", "r²SCAN+rVV10 can give a metal moments that are too large, or that the real one lacks, and can choose the wrong order."], "caution": "The crystal's structure or ground state is in some doubt; see the notes after the results.", "values": {"mean_charges_e": {"Cr": 0.93, "V": 1.14, "Te": -0.53}, "charges_of_unlike_sites_e": {"Te1": -0.53, "Te2": -0.57, "Te3": -0.5}, "mean_basin_volumes_Å3": {"V": 11.4, "Cr": 11.8, "Te": 33.9}}, "structure": {"cell": {"a": 17.165, "b": 3.655, "c": 7.945, "beta": 107.15}, "sites": [["V", "4i", 0.3238, 0, 0.6469], ["Cr", "2a", 0, 0, 0], ["Te", "4i", 0.1649, 0, 0.0932], ["Te", "4i", 0.1626, 0, 0.5935], ["Te", "4i", 0.5072, 0, 0.2519]], "relaxed_in": "r²SCAN+rVV10", "starting_structure": "a guess, made by putting other elements into a known structure and scaling its cell"}, "ground_state": {"method": "r²SCAN+rVV10", "program": "our DFT code", "energy_above_hull_meV_per_atom": 79, "magnetic_order": "ferromagnetic", "kind_of_order_is_decided_in_this_method": false}, "notes_on_the_results": {"notes": ["The remaining notes are on the crystal's structure and ground state.", "The crystal's relaxation moved far from the starting structure.", "Another structure of this formula, one from OQMD in space group C2/m too but with its atoms arranged differently, lies 12 meV per atom below the crystal.", "The magnetic order is undecided, since the lowest states are too close to rank with confidence."]}, "run_times": {"this_property": ["Our DFT code, r²SCAN+rVV10 single point with Bader charges (9 atoms, 450 k-points, spin-polarised): 2.2 min on 16 vCPUs (Intel Xeon)."]}}